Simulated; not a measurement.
{"formula": "CsRbSiTeSeS", "space_group": "C2/m", "property": "refractive index and optical absorption", "method": {"name": "r²SCAN+rVV10 by independent particles, moved to HSE06's gap, without excitons, local fields, phonons or spin–orbit coupling", "program": "dft", "known_error": "In our tests on 54 crystals with direct gaps over 1.2 eV, it missed the refractive index measured below the gap by 3% on average, while Abbe numbers were about a quarter too high, and absorption near the edge was often only half the measured."}, "notes": ["If p, d or f levels of Te form a band edge, spin–orbit coupling mixes them, which can brighten a weak or forbidden transition, though not one that parity forbids, and can shrink the spread between polarisations.", "The onsets share the error of HSE06's gap. In our tests on 150 semiconductors to which it gave 1 to 4 eV, HSE06 missed the measured gap by 0.3 eV on average, and was up to about 1 eV too narrow in ionic ones.", "Coordinates of k are in the reciprocal axes of the conventional cell.", "The remaining notes are on the crystal's structure and ground state.", "The gap in r²SCAN+rVV10 is typically 20 to 30% too narrow, by our tests."], "caution": "Some of these results are doubtful; see the notes after them.", "values": {"refractive_index_at_long_wavelengths": 2.04, "electronic_permittivity": 4.14, "refractive_index_at_589_nm": 2.13, "refractive_index_at_589_nm_by_polarisation": {"along b": 1.98, "at 50° from a": 2.13, "at 12° from c": 2.26}, "birefringence_at_long_wavelengths": 0.212, "birefringence_at_589_nm": 0.278, "abbe_number": 15, "onset_of_direct_absorption_at_1_per_μm_eV": 3.28, "onset_above_band_gap_eV": 0.35, "onset_of_direct_absorption_at_10_per_μm_eV": 3.91, "direct_absorption_at_589_nm_per_μm": 0, "efficiency_of_an_ideal_solar_cell_0.5_μm_thick_by_direct_absorption_percent": 2.2}, "structure": {"cell": {"a": 14.245, "b": 7.263, "c": 10.451, "beta": 127.37}, "sites": [["Cs", "4i", 0.2294, 0, 0.8413], ["Rb", "4i", 0.4257, 0, 0.642], ["Si", "4i", 0.1109, 0, 0.1705], ["Te", "4i", 0.1033, 0, 0.3991], ["Se", "4i", 0.2903, 0, 0.2334], ["S", "4g", 0, 0.2232, 0]], "relaxed_in": "r²SCAN+rVV10", "starting_structure": "a calculated one from the Open Quantum Materials Database"}, "ground_state": {"method": "r²SCAN+rVV10", "program": "dft", "energy_above_hull_meV_per_atom": 4, "magnetic_order": "none"}, "notes_on_the_results": {"notes": ["Every transition is moved up by 0.55 eV, which makes the least direct gap 3.08 eV, as in HSE06. The band gap in HSE06 is 2.93 eV, and without phonons nothing is absorbed between the two.", "The transition across r²SCAN+rVV10's least direct gap, at a point near k = (0.58, 0, 0.08), is weak: its Kane energy 2|p|²/m is 0.03 eV, as a mean over polarisations. The first transition at that point whose mean Kane energy is 1 eV or more lies 1.52 eV higher.", "Some polarisation reaches 1 per μm at 3.26 eV, and at 3.61 eV all of them do, a spread of 0.36 eV. The first polarisation lies at 53° from c and the last along b, 90° apart.", "Up to 10 eV, the mean ε₂, smoothed by 0.1 eV, has peaks of 2.9 at 4.3 eV and 7.6 at 7.5 eV.", "Sunlight (AM1.5G) offers 2.3 mA/cm² above the band gap of 2.93 eV, of which a film 500 nm thick on a mirror, with no reflection at its front, absorbs 0.9 by direct transitions. With only the radiative loss of a perfect absorber with that gap, a film's efficiency would be 2.2%.", "Spin–orbit coupling, which is left out, narrows the least direct gap by 0.11 eV, and may move the onsets by as much."]}, "run_times": {"this_property": ["HSE06 single point with band energies (12 atoms, 30 k-points, bands at 6 k-points): 19 s on 16 vCPUs (AMD EPYC).", "r²SCAN+rVV10 single point with independent-particle optics (12 atoms, 45 k-points, 134 bands, k·p interpolation between the k-points): 1.9 min on 4 vCPUs (Intel Xeon).", "r²SCAN+rVV10 single point with independent-particle optics (12 atoms, 45 k-points, 1 k-point for the optics, 30 empty bands): 55 s on 4 vCPUs (Intel Xeon).", "Together these used 16 vCPU-minutes."]}}